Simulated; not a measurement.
{"formula": "K2MgH4", "space_group": "I4/mmm", "property": "spin–orbit splittings at the band edges", "method": {"name": "r²SCAN with spin–orbit coupling", "program": "dft", "known_error": "In our tests on 11 semiconductors with no atom heavier than tellurium, r²SCAN's split-off energies were typically 5% under the measured ones (in Carrier and Wei, arXiv:cond-mat/0403409), while its gaps are usually too narrow, and its spin splittings have had only one test against measurement (Sakano et al., arXiv:1205.3005)."}, "notes": ["The bands, and so the gap, were made self-consistent with spin–orbit coupling, with no atom moved.", "The crystal has an inversion, which with time reversal keeps every level twofold, so no band's spins are split.", "Coordinates of k are in the reciprocal axes of the conventional cell.", "The remaining notes are on the crystal's structure and ground state.", "The gap in r²SCAN is typically 20 to 30% too narrow, by our tests."], "structure": {"cell": {"a": 4.009, "c": 13.529}, "sites": [["K", "4e", 0, 0, 0.3558], ["Mg", "2a", 0, 0, 0], ["H", "4c", 0, 0.5, 0], ["H", "4e", 0, 0, 0.1479]], "relaxed_in": "r²SCAN", "starting_structure": "a measured one, of the deuterated compound, from the Crystallography Open Database"}, "values": {"r²SCAN_gap_without_the_coupling_eV": 4.03, "r²SCAN_gap_with_the_coupling_eV": 4.03, "valence_top_at": "Γ", "conduction_bottom_at": "near k = (0.29, 0.29, 0)", "valence_spin_splitting_meV": 0, "valence_spin_splitting_coefficient_α_eV_Å": 0, "conduction_spin_splitting_meV": 0, "conduction_spin_splitting_coefficient_α_eV_Å": 0}, "ground_state": {"method": "r²SCAN", "program": "dft", "energy_above_hull_meV_per_atom": 0, "magnetic_order": "none"}, "notes_on_the_results": {"notes": ["Without the coupling, neither edge is a threefold level that lies clear of the other bands, so no split-off energy is given."]}, "run_times": {"this_property": ["r²SCAN+SOC single point with band energies (7 atoms, 100 k-points, with a search for the band edges over many further k-points): 6 s on 16 vCPUs (AMD EPYC)."]}}